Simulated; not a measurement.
{"formula": "K4OF2", "space_group": "Pbam", "property": "relaxed structure and formation energy", "method": {"name": "r²SCAN", "program": "dft", "known_error": "On oxides and halides in our tests, it missed measured formation enthalpies by 0.07 eV per atom and volumes by 1% on average. Its competing phases and elements may have used any of our builds. Put on one zero, their energies agreed within 0.13 meV per atom in nine of ten, but about one magnetic run in fifty ended in another state."}, "notes": ["A learned potential took the relaxation's first steps, and DFT finished it. No distortion of lower symmetry was looked for, except any that an order of spins or orbitals brings, so the crystal may be unstable against one.", "The hull is built from a list of measured and predicted phases of these elements, in the same method. Most of those were relaxed by a learned potential and then loosely by DFT, which in a few left the potential's cell as it was.", "A label such as K1 counts that element's sites, in the structure's order.", "The formation energy is relative to bcc K, O₂ molecules and F₂ molecules.", "Our list of phases has no other structure of this formula, so none was compared.", "The gap in r²SCAN is typically 20 to 30% too narrow, by our tests."], "structure": {"cell": {"a": 6.599, "b": 11.005, "c": 3.982}, "sites": [["K", "4g", 0.1516, 0.2119, 0], ["K", "4h", 0.2416, 0.9606, 0.5], ["O", "2a", 0, 0, 0], ["F", "4h", 0.0728, 0.685, 0.5]], "relaxed_in": "r²SCAN", "before_relaxation": {"source": "a calculated one from the Alexandria database", "space_group": "Pbam", "cell": {"a": 6.729, "b": 11.576, "c": 3.974}, "sites": [["K", "4g", 0.1474, 0.2064, 0], ["K", "4h", 0.2437, 0.9634, 0.5], ["O", "2a", 0, 0, 0], ["F", "4h", 0.0682, 0.6809, 0.5]]}}, "values": {"formation_energy_eV_per_atom": -2.141, "energy_above_hull_meV_per_atom": 32, "cohesive_energy_eV_per_atom": 3.28, "band_gap_eV": 2.31, "gap_is_direct": false, "least_direct_gap_eV": 2.35, "density_g_per_cm3": 2.42, "volume_Å3_per_atom": 20.65, "magnetic_order": "none", "dimensions_of_bonding": 3, "is_polar": false, "nearest_neighbours_Å": {"K–O": 2.54, "K–F": 2.71}, "neighbours": {"K1": "1 O at 2.54 Å and 4 F (2 at 2.71 and 2 at 2.73 Å) [KOF₄ square pyramid]", "K2": "2 O at 2.59 Å and 3 F (1 at 2.71, 1 at 2.76 and 1 at 3.23 Å) [distorted KO₂F₃ trigonal bipyramid]", "O": "6 K (2 at 2.54 and 4 at 2.59 Å)", "F": "7 K (6 at 2.71 to 2.76 and 1 at 3.23 Å)"}, "shortest_distances_of_other_pairs_Å": {"K–K": 3.3}, "lowest_mixture_of_other_formulas": [{"formula": "KF", "space_group": "Fm-3m", "share_of_atoms": 0.571, "formation_energy_eV_per_atom": -2.929, "structure_is_from": "the Materials Project"}, {"formula": "K2O", "space_group": "Fm-3m", "share_of_atoms": 0.429, "formation_energy_eV_per_atom": -1.167, "structure_is_from": "the Materials Project"}], "energy_above_that_mixture_meV_per_atom": 32}, "notes_on_the_results": {"notes": ["The relaxed crystal is itself among the listed phases, one from Alexandria.", "No moments survive from a start with parallel spins.", "The band gap is indirect, from the zone-boundary point k = (0, 0, 0.5) to Γ. The least direct gap lies at Γ. Here k is in the reciprocal axes of the conventional cell."]}, "run_times": {"relaxation_and_ground_state": ["The learned potential PET-MAD, first guess at the structure, which DFT may not use (14 atoms): 10 s on 4 vCPUs (Intel Xeon).", "r²SCAN single point, 2 runs (14 atoms): 17 s (30 k-points, spin-polarised) and 19 s (144 k-points) on 4 vCPUs (Intel Xeon).", "r²SCAN relaxation (14 atoms, 30 k-points, 4 steps): 19 s on 4 vCPUs (Intel Xeon).", "r²SCAN single point with band energies (14 atoms, 30 k-points, bands at 72 k-points): 11 s on 16 vCPUs (Intel Xeon).", "r²SCAN single point with band energies (14 atoms, 30 k-points, bands at 22 k-points): 14 s on 4 vCPUs (Intel Xeon).", "Together these used 8.2 vCPU-minutes."]}}